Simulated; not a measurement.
{"formula": "Ce8Sb2S15", "space_group": "I4_1cd", "property": "a calculation that gave no result", "of": "relaxed structure and ground state", "method": {"name": "r²SCAN+rVV10", "program": "dft", "in_general": "The crystal is relaxed with density functional theory in a plane-wave PAW code, using r²SCAN+rVV10, with spin. That is r²SCAN, a meta-GGA functional, with the nonlocal rVV10 term for dispersion forces. DFT starts from a learned potential's guess (PET-MAD or PET-OMat) where that lies near the starting structure, and from the starting structure too where the guess goes far. A few collinear magnetic orders are tried wherever a moment survives, and the relaxation keeps the starting symmetry unless such an order lowers it. All this is at 0 K, for perfectly ordered crystals, without zero-point energy, spin–orbit coupling or a Hubbard U."}, "notes": ["Its times may leave out other runs that it had begun."], "structure": {"relaxed_in": null, "starting_structure": "a measured one from the Crystallography Open Database", "before_relaxation": {"space_group": "I4_1cd", "cell": {"a": 15.787, "c": 19.799}, "sites": [["Ce", "16b", 0.0189, 0.1498, 0], ["Ce", "16b", 0.0196, 0.3455, 0.8804], ["Ce", "16b", 0.1383, 0.2067, 0.248], ["Ce", "16b", 0.1424, 0.3506, 0.0671], ["Sb", "16b", 0.1028, 0.2844, 0.6651], ["S", "8a", 0, 0, 0.0689], ["S", "16b", 0.0235, 0.1714, 0.3612], ["S", "16b", 0.0267, 0.3267, 0.5164], ["S", "16b", 0.0367, 0.3487, 0.1914], ["S", "16b", 0.038, 0.1475, 0.6945], ["S", "16b", 0.1569, 0.1666, 0.1011], ["S", "16b", 0.1589, 0.2464, 0.9411], ["S", "16b", 0.1606, 0.3267, 0.7778]]}}, "notes_on_the_results": {"notes": ["It was stopped before it finished."]}, "run_times": {"this_calculation": ["The learned potential PET-MAD, first guess at the structure, which DFT may not use (100 atoms): 19 s on 4 vCPUs (AMD EPYC).", "r²SCAN+rVV10 single point, with its SCF unconverged, 129 runs (100 atoms, spin-polarised): from 14 min (2×2×2 k-mesh, light settings) to 2.9 h (32 k-points) on 16 vCPUs, summing to 114 h.", "r²SCAN+rVV10 single point, 50 runs (100 atoms, spin-polarised): from 63 min to 11 h (both of those: 2×2×2 k-mesh, light settings) on 32 vCPUs, summing to 222 h.", "r²SCAN+rVV10 single point (100 atoms, 2×2×2 k-mesh, light settings): 6.5 min on 16 vCPUs (AMD EPYC).", "r²SCAN+rVV10 relaxation, with its SCF unconverged (100 atoms, 2×2×2 k-mesh, spin-polarised): 18 min on 16 vCPUs (AMD EPYC).", "r²SCAN+rVV10 relaxation (100 atoms, 2×2×2 k-mesh, spin-polarised, 7 steps): 4.9 h on 32 vCPUs (AMD EPYC).", "r²SCAN+rVV10 single point, out of memory, 40 runs (100 atoms, 2×2×2 k-mesh, spin-polarised, light settings): 1 to 6 s each on 32 vCPUs, summing to 1.7 min.", "Together these used 9097 vCPU-hours."]}}